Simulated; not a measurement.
{"formula": "TeSeO4", "space_group": "Cc", "property": "point defect", "of": {"defect": "N on O's site", "site": ["O", "4a", 0.1881, 0.3902, 0.1809]}, "method": {"name": "HSE06 supercell at one k-point, with the atoms held where r²SCAN left them after a search in PBEsol, and corrected for its size", "program": "VASP 6.6.1, with our DFT code for the band gap and the permittivities, and pydefect 0.10.1 for the correction", "known_error": "Only two deep acceptors' levels were checked, which were 0.06 and 0.13 eV deeper than measured."}, "notes": ["Only the nearest neighbours are listed, so longer bonds may be left out.", "The remaining notes are on the crystal's structure and ground state.", "The gap in r²SCAN is typically 20 to 30% too narrow, by our tests.", "With spin–orbit coupling a gap in r²SCAN is usually too narrow, so it needn't be nearer the real one than the gap without."], "caution": "Some of these results are doubtful; see the notes after them.", "structure": {"cell": {"a": 8.078, "b": 12.558, "c": 4.462, "beta": 123.4}, "sites": [["Te", "4a", 0, 0.1107, 0], ["Se", "4a", 0.0014, 0.3777, 0.2583], ["O", "4a", 0.1881, 0.3902, 0.1809], ["O", "4a", 0.3146, 0.1068, 0.3123], ["O", "4a", 0.498, 0.4528, 0.885], ["O", "4a", 0.4988, 0.2544, 0.8238]], "relaxed_in": "r²SCAN", "starting_structure": "a measured one from the Crystallography Open Database"}, "values": {"host_band_gap_eV": 4.19, "stable_charges": [1, 0, -1], "transition_levels": [{"charges": "+1/0", "above_valence_band_eV": 0.86, "below_conduction_band_eV": 3.33}, {"charges": "0/-1", "above_valence_band_eV": 0.92, "below_conduction_band_eV": 3.27}]}, "ground_state": {"method": "r²SCAN", "program": "our DFT code", "energy_above_hull_meV_per_atom": 0, "magnetic_order": "none"}, "notes_on_the_results": {"notes": ["Charges from +1 to −1 were calculated, in a supercell of 60 atoms whose images lie 9.8 Å apart. There, at one mean-value k-point, away from Γ, VASP relaxed nine defect structures with PBEsol, and then, with r²SCAN, the best at each charge that the defect held. A relaxation stops, often at its first step in the second functional, once it is predicted to gain under 4 meV more in the first or 8 meV in the second, and that gain is counted. One that runs out of steps may have up to 50 meV left. The size correction (after Kumagai and Oba) uses a static permittivity taken as 7 to 165 by axis. In our DFT code's perturbation theory with r²SCAN a polar vibration is too near zero in frequency to fix the permittivity, and that vibration is taken as real and very soft. Of three sites it is on the one that is lowest at a charge of −1, by 0.10 and 0.10 eV in PBEsol. Its other charges were started only there, and on another site its levels may differ. Of the eight sites that O has, only three were calculated.", "VASP then ran HSE06 on three of the defect's structures and on the perfect cell, with the atoms held. Those are the states that were stable in r²SCAN or might become so, and the hybrid hasn't tested any other charge. The valence-band top is the perfect cell's highest level, moved by r²SCAN's step from its k-point to the true top, and the gap of 4.2 eV is HSE06's by our DFT code. These values leave out spin–orbit coupling, which narrows the ground state's gap by 0.13 eV.", "As the Fermi level rises through the gap, the defect's charge goes from +1 to 0, then −1. (+1/0) lies 0.86 eV above the valence-band top and 3.33 eV below the conduction-band bottom. (0/−1) lies 0.92 eV above the valence-band top and 3.27 eV below the conduction-band bottom.", "Counting from the valence-band top, the study from r²SCAN's energies, in the same gap, has (+1/−1) at 0.96 eV.", "At a charge of −1, it has 1 Se at 1.72 Å and 1 Te at 1.96 Å, where O had 1 Se at 1.73 Å and 1 Te at 2.10 Å. At a charge of 0, with one unpaired electron and 77% of the atoms' spin on one N, it has 1 Se at 1.79 Å and 1 Te at 2.09 Å, where O had 1 Se at 1.73 Å and 1 Te at 2.10 Å, and lies 0.3 Å off the site. At a charge of +1, it has 1 Se at 1.84 Å and 1 Te at 1.96 Å, where O had 1 Se at 1.73 Å and 1 Te at 2.10 Å, and lies 0.5 Å off the site.", "The charge 0 is stable by only 0.03 eV, which is within this method's error, so it may not be stable at all. HSE06 often makes so wide a gap too narrow, by a few tenths of an eV or, in the widest, by over 2 eV, so levels may lie further from one edge or both than is given, and one just inside the true gap may be missed.", "The remaining notes are on the crystal's structure and ground state.", "The crystal's structure is within 0.1 Å of space group Ima2.", "The crystal's relaxation began in space group P1 with 12 atoms in the primitive cell, and ended within 0.03 Å of the higher symmetry of space group Cc."]}, "run_times": {"this_property": ["Our DFT code, r²SCAN single point (12 atoms, 45 k-points): 9 s on 4 vCPUs (AMD EPYC).", "Our DFT code, r²SCAN single point (12 atoms, 210 k-points): 10 s on 16 vCPUs (AMD EPYC).", "Our DFT code, HSE06 single point with band energies (12 atoms, 45 k-points, bands at 6 k-points): 77 s on 16 vCPUs (AMD EPYC).", "Our DFT code, r²SCAN single point with band energies (12 atoms, 112 k-points, bands at 4 k-points): 23 s on 4 vCPUs (AMD EPYC).", "Our DFT code, r²SCAN DFPT Γ-point phonons, permittivity and Born charges with their ground state (12 atoms, 45 k-points, 256-point k-mesh for the density and further k-points of its own for the field's response): 62 s on 16 vCPUs (AMD EPYC).", "Our DFT code, r²SCAN DFPT Γ-point phonons with their ground state (12 atoms, 200 k-points): 77 s on 16 vCPUs (AMD EPYC).", "pydefect, finite-size charge corrections, 10 runs: 3 s each on 4 vCPUs (AMD EPYC), summing to 30 s.", "Its runs, timed or not, include those on the perfect crystal, and the semilocal search for the defect's structures."]}}